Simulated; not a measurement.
{"formula": "Sr2PtZn2", "space_group": "C2/m", "property": "electric field gradients and quadrupole couplings", "method": {"name": "r²SCAN", "program": "dft", "known_error": "These runs use's own PAW data, which differ from the ground state's."}, "notes": ["The gradients are for atoms at rest. Vzz is the tensor's principal value of largest size. A coupling is the size of eQVzz/h, for the isotope's tabulated quadrupole moment Q (Stone, IAEA, INDC(NDS)-0833, 2021). A site's number counts its element's sites in the structure's order.", "Spin–orbit coupling is left out, which can move the gradients at and beside Pt. In our tests it moved some heavy elements' by next to nothing, and Bi's in Bi₂Se₃ by over half.", "We haven't compared a gradient at Pt with measurement, so the known error doesn't cover it."], "caution": "Some of these results are doubtful; see the notes after them.", "values": {"sites": {"Sr1": {"Vzz_1e21_V_per_m2": 3.4, "asymmetry": 0.22, "isotope": "87Sr", "quadrupole_coupling_size_MHz": 25.1, "highest_NQR_line_MHz": 4.16}, "Sr2": {"Vzz_1e21_V_per_m2": -4.0, "asymmetry": 0.07, "isotope": "87Sr", "quadrupole_coupling_size_MHz": 29.5, "highest_NQR_line_MHz": 4.91}, "Pt": {"Vzz_1e21_V_per_m2": 18.7, "asymmetry": 0.66, "Vzz_axis": "at 86° to its shortest bond (to Zn)"}, "Zn1": {"Vzz_1e21_V_per_m2": 8.23, "asymmetry": 0.26, "isotope": "67Zn", "quadrupole_coupling_size_MHz": 24.3, "highest_NQR_line_MHz": 7.19}, "Zn2": {"Vzz_1e21_V_per_m2": -7.36, "asymmetry": 0.36, "isotope": "67Zn", "quadrupole_coupling_size_MHz": 21.7, "highest_NQR_line_MHz": 6.35}}}, "structure": {"cell": {"a": 11.516, "b": 4.327, "c": 11.815, "beta": 115.89}, "sites": [["Sr", "4i", 0.0941, 0, 0.3846], ["Sr", "4i", 0.2976, 0, 0.8626], ["Pt", "4i", 0.4287, 0, 0.1854], ["Zn", "4i", 0.0398, 0, 0.9126], ["Zn", "4i", 0.3893, 0, 0.3815]], "relaxed_in": "r²SCAN", "starting_structure": "a calculated one from the Alexandria database"}, "ground_state": {"method": "r²SCAN", "program": "dft", "energy_above_hull_meV_per_atom": 20, "magnetic_order": "none"}, "notes_on_the_results": {"notes": ["By Löwdin's projections in the DFT code, Pt's d orbitals hold 9.29 electrons, and dxy + dx²−y² − (dxz + dyz)/2 − dz² is −0.02, with z along the axis of Vzz. These counts move charge from anions to cations, so they compare only between sites with like neighbours, and to about 0.03 electron. A positive imbalance makes Vzz more positive, but uneven p orbitals, which aren't counted, often outweigh it.", "The gradient at Pt is what is left of large parts that cancel.", "At Sr1, Sr2, Zn1 and Zn2, a coarser mesh of k-points may change the gradient by up to a quarter, or by 0.04 × 10²¹ V/m² where it is small.", "The remaining notes are on the crystal's structure and ground state.", "Another structure of this formula, one from Alexandria in space group C2/m too but with its atoms arranged differently, lies 9 meV per atom below the crystal."]}, "run_times": {"this_property": ["r²SCAN single point with electric field gradients (10 atoms, 1,680 k-points): 41 s on 16 vCPUs (Intel Xeon).", "r²SCAN single point with electric field gradients on a coarser k-mesh as a check (10 atoms, 864 k-points): 81 s on 4 vCPUs (Intel Xeon).", "r²SCAN single point (10 atoms, 400 k-points): 21 s on 16 vCPUs (AMD EPYC).", "Together these used 22 vCPU-minutes."]}}